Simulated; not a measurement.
{"formula": "Y2Zn5Ga3", "space_group": "P-4m2", "property": "orbital make-up of the electronic states", "method": {"name": "r²SCAN, with Löwdin's projections of the states", "program": "our DFT code", "known_error": "In our tests on 61 crystals, our DFT code and VASP agreed within 0.05 eV on a centre and 1 point on a share nine times in ten, but another choice of orbitals often changes a share by 10 to 60% of itself, and typically moves a centre by 0.1 eV, or by 0.3 for an early metal's d and 0.7 for a metal's p."}, "notes": ["Our DFT code projects the states on free atoms' orbitals, made orthogonal by Löwdin's method, and our own script averages over energy, so counts and shares are approximate.", "A shell's centre is the mean energy of the middle 80% of its filled states, over all its element's atoms, and its marks are the means around their 10% and 90% points. Its count includes its share of the bonds, so a formally empty shell has one too.", "In our tests against measurement (in arXiv:1505.05245 and arXiv:2007.11150), r²SCAN put the d states of Zn and Cd 1.6 to 3.2 eV too high.", "Energies are from the Fermi level, and states are counted down to −17 eV. A shell may have gaps between its marks, so its centre is a mean and needn't be a level. Weight in a distant band can pull a mark far out, and the centre too.", "Densities of states are of both spins, and are converged to about 5%, except beside narrow peaks and in dips. Those at the Fermi level are averaged over about 0.1 eV, so beside a steep edge they take in its tail.", "The rest of the states lies in shells that aren't named, such as most elements' outer s, or in no orbital, as between the atoms. Most metals' empty p shells aren't projected on, so their neighbours' counts and shares take in part of that weight.", "The d shell of Y is wide enough to take in part of the neighbours' states, so its weight in the filled states and at the Fermi level can be too high."], "structure": {"cell": {"a": 4.102, "c": 10.644}, "sites": [["Y", "2g", 0, 0.5, 0.2465], ["Zn", "1a", 0, 0, 0], ["Zn", "1b", 0.5, 0.5, 0], ["Zn", "1c", 0.5, 0.5, 0.5], ["Zn", "2g", 0, 0.5, 0.8686], ["Ga", "1d", 0, 0, 0.5], ["Ga", "2g", 0, 0.5, 0.6441]], "relaxed_in": "r²SCAN", "starting_structure": "a calculated one from the Alexandria database"}, "values": {"filled_shells": {"Y 4d": {"electrons_per_atom": 2.5, "centre_eV": -2.15, "lower_mark_eV": -6.7, "upper_mark_eV": -0.3}, "Zn 3d": {"electrons_per_atom": 9.9, "centre_eV": -7.54, "lower_mark_eV": -8.0, "upper_mark_eV": -6.9}, "Ga 4s": {"electrons_per_atom": 1.1, "centre_eV": -7.11, "lower_mark_eV": -10.2, "upper_mark_eV": -2.6}, "Ga 4p": {"electrons_per_atom": 2.7, "centre_eV": -3.49, "lower_mark_eV": -8.1, "upper_mark_eV": -0.9}}, "states_at_the_fermi_level_per_eV_per_atom": 0.32, "mean_states_per_eV_per_atom_in_ranges_from_the_fermi_level": {"−1.5 to 0 eV": 0.42, "−0.3 to 0 eV": 0.34, "0 to 0.3 eV": 0.29, "0 to 1.5 eV": 0.26}, "shares_at_the_fermi_level_percent": {"Y 4d": 47, "Ga 4p": 20, "Ga 4s": 3, "Zn 3d": 2, "the rest": 28}, "states_at_the_fermi_level_per_eV_per_atom_of_its_element": {"Y 4d": 0.76, "Zn 3d": 0.01, "Ga 4s": 0.029, "Ga 4p": 0.22}}, "ground_state": {"method": "r²SCAN", "program": "our DFT code", "energy_above_hull_meV_per_atom": 42, "magnetic_order": "none"}, "notes_on_the_results": {"notes": ["Within 1.5 eV of the Fermi level the density of states, per eV and atom and averaged over about 0.1 eV, is highest (0.51) at −1.25 eV. Within 1.5 eV of the Fermi level it is lowest (0.21) at +1.20 eV.", "The remaining notes are on the crystal's structure and ground state.", "Another structure of this formula, one from Alexandria in space group Ibam, lies 36 meV per atom below the crystal."]}, "run_times": {"this_property": ["Our DFT code, r²SCAN single point with density of states (10 atoms, 324 k-points, 1,792-point k-mesh for the density of states): 31 s on 16 vCPUs (AMD EPYC)."]}}